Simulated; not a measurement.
{"formula": "MoS2", "space_group": "P-6m2", "property": "Raman spectrum", "method": {"name": "harmonic modes at Γ, from force constants by displacements in r²SCAN+rVV10, and Born charges and Raman tensors by perturbation theory in r²SCAN, with Placzek's formula for a powder's areas at 532 nm and 300 K, off resonance", "program": "The DFT code, with our own scripts for the modes, their symmetries and their areas", "known_error": "In our tests on 40 insulators, half of 110 measured Raman lines were met within 1.4%, and nine in ten within 7%; the line of largest area was the one that is measured strongest in 8 of 10 crystals (whose spectra we took from memory), and no efficiency was set against a measured one."}, "notes": ["Strongest means of largest area. Widths aren't calculated, and a narrow line may stand taller.", "Only a few kinds of bond are examined in naming a mode's motion, so it may also stretch others.", "Polar modes are given at their transverse frequencies, with only the Raman area that is scattered within about 15 cm⁻¹ of those. Their longitudinal and oblique waves scatter at other frequencies, and are left out of the lines, the total and the shares.", "Stability away from Γ wasn't calculated.", "The remaining notes are on the crystal's structure and ground state.", "The gap in r²SCAN+rVV10 is typically 20 to 30% too narrow, by our tests."], "caution": "Some of these results are doubtful; see the notes after them.", "values": {"lines_allowed_by_symmetry": 12, "strongest_line_cm-1": 415, "strongest_line_percent_of_area": 39, "strongest_line_efficiency_1e-9_per_cm_per_sr": 1300, "total_efficiency_1e-9_per_cm_per_sr": 3500, "lines": [{"frequency_cm-1": 5, "symmetry": "E″", "area_percent_of_strongest": null, "kinetic_energy_and_motion": "Mo 60%, S 40%"}, {"frequency_cm-1": 27, "symmetry": "E′", "area_percent_of_strongest": null, "kinetic_energy_and_motion": "Mo 60%, S 40%"}, {"frequency_cm-1": 41, "symmetry": "A1′", "area_percent_of_strongest": null, "kinetic_energy_and_motion": "Mo 61%, S 39%"}, {"frequency_cm-1": 284, "symmetry": "E″", "area_percent_of_strongest": "<1", "kinetic_energy_and_motion": "S 100%"}, {"frequency_cm-1": 285, "symmetry": "E′", "area_percent_of_strongest": "<1", "kinetic_energy_and_motion": "S 100%"}, {"frequency_cm-1": 286, "symmetry": "E″", "area_percent_of_strongest": "<1", "kinetic_energy_and_motion": "S 100%"}, {"frequency_cm-1": 384, "symmetry": "E″", "area_percent_of_strongest": "<1", "kinetic_energy_and_motion": "S 60%, Mo 40%; stretches Mo–S"}, {"frequency_cm-1": 384, "symmetry": "E′", "area_percent_of_strongest": 80, "kinetic_energy_and_motion": "S 60%, Mo 40%; stretches Mo–S"}, {"frequency_cm-1": 384, "symmetry": "E′", "area_percent_of_strongest": 77, "kinetic_energy_and_motion": "S 60%, Mo 40%; stretches Mo–S"}, {"frequency_cm-1": 411, "symmetry": "A1′", "area_percent_of_strongest": "<1", "kinetic_energy_and_motion": "S 100%; stretches Mo–S"}, {"frequency_cm-1": 415, "symmetry": "A1′", "area_percent_of_strongest": 100, "kinetic_energy_and_motion": "S 100%; stretches Mo–S"}, {"frequency_cm-1": 473, "symmetry": "A1′", "area_percent_of_strongest": "<1", "kinetic_energy_and_motion": "S 61%, Mo 39%; stretches Mo–S"}], "optical_modes_by_where_symmetry_allows_them": {"Raman": "4A1′ + 4E″", "infrared": "4A2″", "Raman and infrared": "4E′"}, "mean_electronic_permittivity": 11.16}, "measured": ["Measured on MoS2 (2H, P63/mmc): electronic permittivity 6.25 (along c, infrared reflectivity).", "Measured on MoS2 (2H, P63/mmc): electronic permittivity 6.25 (single crystal, along c, 298 K, infrared reflectance)."], "structure": {"cell": {"a": 3.172, "c": 19.241}, "sites": [["Mo", "1a", 0, 0, 0], ["Mo", "2h", "1/3", "2/3", 0.3232], ["S", "2g", 0, 0, 0.2423], ["S", "2g", 0, 0, 0.404], ["S", "2h", "1/3", "2/3", 0.0809]], "relaxed_in": "r²SCAN+rVV10", "starting_structure": "a calculated one from the Alexandria database"}, "ground_state": {"method": "r²SCAN+rVV10", "program": "dft", "energy_above_hull_meV_per_atom": 8, "magnetic_order": "none"}, "notes_on_the_results": {"notes": ["Its lines under 50 cm⁻¹ aren't counted among the strongest, in the shares or in the efficiencies. They lie close to the laser's own line, and their areas go nearly as the inverse square of an unsure frequency. As calculated, and in percent of the strongest line above 50 cm⁻¹, those areas are 181 at 5, 14 at 27 and 6 at 41 cm⁻¹.", "The line at 384 cm⁻¹ is 80% as strong as the strongest, so the calculation's error could make them change places.", "In the vibration at 415 cm⁻¹, with the largest move of an atom taken as 0.1 Å, the first-order changes of length include +0.05 to +0.06 Å for Mo–S (2.40 Å long).", "For the three strongest lines above 50 cm⁻¹, the sites with at least 15% of the kinetic energy are: S3 (42%), S2 (29%) and S1 (29%) in the A1′ line at 415 cm⁻¹; S3 (60%) and Mo1 (40%) in the E′ line at 384 cm⁻¹; Mo2 (40%), S2 (30%) and S1 (30%) in the E′ line at 384 cm⁻¹. An element's sites are numbered in the structure's order.", "With a least direct gap of only 1.76 eV in r²SCAN+rVV10, the Raman strengths are rough, and in our test a gap of 1.2 eV gave ZnO the wrong strongest line. They grow fast as a gap narrows, so any error in the gap shows in them, and a laser of 2.33 eV that is near the real gap, or above it, gives other strengths, by resonance.", "The lowest frequency is too near zero to tell whether the crystal would distort, since for such a vibration a real one under 20 cm⁻¹ can't be told from an imaginary one.", "The remaining notes are on the crystal's structure and ground state.", "In a separate calculation of its elastic constants at 0 K, a strain lowered the structure's energy, so it came out mechanically unstable. These values are for it undistorted.", "The crystal lies 8 meV per atom above another structure of this formula, a measured one (COD 1531960) in space group P6_3/mmc."]}, "run_times": {"this_property": ["r²SCAN+rVV10 finite-difference Γ-point phonons with their ground state (9 atoms, 162 k-points): 35 s on 16 vCPUs (Intel Xeon).", "r²SCAN DFPT permittivity and Born charges with their ground state (9 atoms, 162 k-points, further k-points of its own for the field's response): 11 s on 16 vCPUs (Intel Xeon).", "r²SCAN DFPT Raman tensors and χ⁽²⁾ with their ground state (9 atoms, 98 k-points, 200-point k-mesh for the density and further k-points of its own for the field's response): 3.3 min on 16 vCPUs (Intel Xeon).", "Together these used 65 vCPU-minutes."]}}